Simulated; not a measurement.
{"material": "amorphous SiO₂/largely crystalline HfO₂ with an oxide layer of 75% Zr and 25% Ga", "family": "dipole layers between amorphous silica and largely crystalline hafnia", "design": {"dopant": "Ga", "codopant": "Zr", "share": 75}, "added_cations_1e14_per_cm2": {"Ga": 1.81, "Zr": 5.44}, "method": "Learned potentials made this structure. NEP89 quenched the two films, and PET-MAD relaxed them, and then, with every mass set to 25 u, melted the middle of the stack at 5000 K, held it at 3200 K for 4.5 ps, cooled it to 1400 K in 9 ps and then to 100 K, and relaxed it. r²SCAN at 500 eV (PAW, Γ point, dipole correction) then relaxed it for up to 12 steps, towards 0.12 eV/Å. Atoms tagged 0 stayed where the potentials put them, and those tagged 2 moved as one body. The undoped stacks' and crystalline oxides' values were calculated beforehand in the DFT code, with the same PAW files. A threshold shift is the vacuum step of a blank, which is the same stack with a layer of HfO₂, less this stack's.", "check_against_measurements": "This method missed its check: for six elements, differences between mean shifts were 0.32 V off, where 0.25 was allowed and predicting no change gives 0.44. That supports a large change's direction, and not its size. The other quantities are unchecked. No measured shift was compared for Ga. No measured shift was compared for Zr.", "limits": "There is no silicon channel, gate metal or fixed charge, and the layer was put at the interface by hand. The potentials have no explicit long-range electrostatics. PET-MAD's energies favour large dipoles more than r²SCAN's do, so it probably exaggerates differences between layers. The slab's free faces can set its gap. The melt's height is fixed by an assumed volume for each oxide, which the added thickness mostly repeats.", "note": "This is one small glass. Its step scatters from glass to glass by 0.6 to 1.2 V, depending on the layer, so only the mean of many is a prediction. A state's shares are as the DFT code divides it among the atoms, and another division would give other shares.", "zero_of_the_shifts": "The blank only adds HfO₂ to HfO₂, which should shift nothing, yet its vacuum step lies 0.26 ± 0.05 V from that of the stack with no layer, for an unknown cause. So the zero of these shifts is unsure by about that much, and those from the blank were mostly more negative than the measured ones. This layer's mean shift is negative from the blank and positive from the stack with no layer, so the calculation doesn't show which way it moves a threshold.", "threshold_shift_of_all_cells_V": {"mean": -0.152, "standard_error": 0.068, "cells": 128, "mean_from_the_stack_with_no_layer": 0.113}, "r2SCAN": {"vacuum_step_hafnia_less_silica_eV": -2.42, "slab_gap_eV": 3.974, "highest_filled_state_shares": {"O": 0.95, "Si": 0.02, "Hf": 0.01, "Zr": 0.02, "Ga": 0.0}, "lowest_empty_state_shares": {"O": 0.41, "Si": 0.0, "Hf": 0.52, "Zr": 0.01, "Ga": 0.07}, "threshold_shift_V": 1.672, "largest_force_left_eV_per_angstrom": 0.242, "dopants": {"Ga": {"effective_coordination_number": 3.89, "oxygen_bond_angstrom": 1.864, "share_of_its_oxygens_on_Si": 0.12, "share_of_its_oxygens_on_Hf": 1.0}, "Zr": {"effective_coordination_number": 4.81, "oxygen_bond_angstrom": 2.07, "share_of_its_oxygens_on_Si": 0.46, "share_of_its_oxygens_on_Hf": 0.54}}, "Si_O_Si_bridges": 40, "oxygens_on_one_Si": 16, "O_O_bonds": 0}, "structure_from_the_learned_potentials": {"cell_angstrom": [10.5, 10.5, 29.0], "elements": "O Si Si O Si Si O O O O O O O O Si Si O Si O O Si O Si O O O O O O O O O Si Si Si Si O Si O O O O O O O O O Si Si Si O O Si O Si Si Si O O Si O Si O O O O O O O O Si O O O O Hf O Hf Hf O O Hf O O Hf O O O O O O O O O Hf O O O O Hf Hf O Hf Hf Hf O O Hf O Hf O O Hf Hf Hf O Hf O Hf Hf O Hf O O O O O O O O O O O O Hf O O Hf O O Hf Hf O O Zr Zr O O O O Zr O Zr O Zr O O O Ga O Zr Ga O O O O O", "tags": "00111101010010011110101010000111100000111001111110000100010111100000100121211221211121122222111212121221122221222221121211111112212111122221121211111111111111111111111", "positions_angstrom": [[3.792, 8.636, 7.783], [7.759, 6.128, 6.05], [9.776, 1.176, 9.607], [9.996, 0.093, 12.444], [0.018, 8.758, 9.086], [4.866, 9.733, 10.887], [2.529, 9.743, 5.854], [4.13, 4.805, 9.912], [0.84, 8.974, 7.657], [9.628, 7.427, 8.926], [9.82, 1.981, 8.185], [0.315, 0.647, 6.165], [0.817, 8.685, 10.496], [5.934, 2.507, 5.759], [5.158, 8.145, 8.524], [8.607, 0.871, 12.202], [8.014, 4.516, 12.296], [3.213, 1.031, 9.24], [5.894, 8.902, 17.69], [5.305, 6.587, 8.142], [1.901, 1.837, 14.525], [7.894, 6.068, 7.661], [5.426, 4.182, 10.694], [7.062, 10.428, 5.714], [6.15, 2.921, 9.982], [6.581, 5.103, 5.602], [7.075, 1.338, 7.912], [5.059, 8.904, 5.476], [7.426, 7.683, 5.641], [5.19, 8.337, 10.1], [4.824, 9.245, 12.446], [5.995, 0.322, 10.378], [7.867, 5.734, 11.264], [0.003, 4.905, 6.189], [1.467, 10.311, 6.938], [2.9, 5.617, 5.983], [6.392, 8.9, 7.781], [5.436, 4.038, 6.067], [5.029, 3.844, 12.22], [3.215, 5.932, 13.301], [8.542, 1.469, 10.664], [0.161, 3.307, 6.035], [8.515, 2.015, 5.863], [6.362, 5.524, 10.708], [3.105, 1.518, 15.596], [0.581, 1.53, 10.498], [2.93, 2.216, 10.338], [8.242, 3.699, 13.634], [6.065, 1.487, 9.214], [7.073, 1.446, 6.293], [10.377, 5.223, 7.788], [4.625, 1.343, 8.491], [3.629, 8.592, 6.147], [8.86, 5.256, 10.069], [6.535, 8.962, 6.142], [9.963, 1.967, 6.565], [4.356, 5.309, 8.406], [1.267, 3.773, 11.789], [9.2, 5.596, 5.468], [1.698, 2.264, 11.429], [3.446, 10.245, 10.244], [5.92, 9.718, 16.203], [9.619, 10.115, 9.208], [1.372, 5.433, 5.515], [4.016, 4.548, 5.396], [2.956, 5.472, 7.608], [5.168, 4.098, 7.682], [2.117, 0.875, 8.012], [0.586, 0.996, 15.112], [3.246, 7.139, 5.575], [9.157, 5.873, 8.64], [5.942, 3.123, 17.712], [4.371, 7.376, 23.604], [4.581, 0.743, 18.964], [0.874, 10.19, 23.559], [6.118, 9.93, 19.468], [7.537, 0.758, 19.01], [0.873, 3.57, 22.069], [4.374, 8.822, 22.082], [7.669, 3.586, 19.829], [6.126, 4.985, 21.588], [2.585, 4.883, 16.066], [0.279, 6.709, 12.484], [8.029, 7.203, 11.922], [4.373, 3.569, 22.072], [2.109, 8.742, 13.491], [4.65, 8.945, 15.543], [6.125, 10.235, 21.598], [0.872, 4.936, 23.544], [7.871, 10.189, 23.559], [7.875, 4.936, 23.544], [2.624, 4.984, 21.588], [0.557, 4.012, 16.978], [2.321, 6.199, 17.792], [9.422, 10.299, 19.375], [7.871, 2.132, 23.6], [0.584, 6.583, 19.724], [7.871, 7.376, 23.603], [1.174, 3.75, 19.92], [6.122, 6.232, 23.174], [9.815, 5.241, 16.126], [4.371, 2.13, 23.602], [0.873, 8.823, 22.085], [2.84, 10.11, 19.424], [0.857, 7.777, 18.152], [2.624, 2.455, 21.787], [9.623, 7.709, 21.793], [7.873, 8.823, 22.083], [9.622, 10.236, 21.603], [6.179, 5.022, 19.38], [6.122, 7.709, 21.792], [2.622, 10.236, 21.6], [9.622, 6.23, 23.174], [9.621, 0.988, 23.184], [2.623, 6.231, 23.174], [0.822, 9.307, 19.81], [1.025, 2.668, 18.321], [0.873, 2.132, 23.599], [7.941, 2.499, 18.061], [6.122, 0.984, 23.181], [4.391, 8.953, 20.032], [2.867, 5.039, 19.491], [2.985, 3.663, 17.782], [7.967, 9.012, 19.976], [5.881, 5.843, 17.401], [4.521, 4.16, 15.48], [10.021, 9.573, 17.541], [9.622, 2.457, 21.789], [4.377, 10.188, 23.556], [9.357, 8.727, 14.133], [4.374, 4.935, 23.545], [2.262, 1.137, 18.23], [2.71, 8.746, 17.946], [9.854, 1.756, 18.877], [4.186, 1.886, 17.256], [9.624, 4.984, 21.587], [6.121, 2.456, 21.788], [7.872, 3.571, 22.07], [2.624, 7.71, 21.792], [4.426, 3.873, 19.996], [5.02, 5.078, 13.72], [2.623, 0.986, 23.182], [4.418, 6.355, 19.342], [0.873, 7.376, 23.603], [1.18, 5.187, 13.182], [3.885, 8.035, 13.872], [9.904, 6.888, 17.185], [1.875, 3.504, 14.61], [8.547, 1.366, 16.456], [5.639, 0.76, 16.476], [7.472, 8.481, 13.401], [9.582, 4.372, 14.276], [0.418, 8.728, 12.464], [6.91, 4.131, 14.542], [4.342, 7.341, 17.464], [2.045, 1.541, 12.894], [7.476, 10.246, 12.56], [8.197, 4.272, 16.959], [9.387, 6.181, 20.113], [5.832, 6.938, 13.741], [9.478, 10.38, 15.654], [6.315, 4.384, 16.329], [3.72, 6.616, 15.724], [1.058, 5.892, 15.19], [7.708, 6.28, 19.661], [8.398, 2.12, 13.286], [7.295, 9.435, 15.405]]}, "structure_after_r2SCAN": {"cell_angstrom": [10.5, 10.5, 29.0], "elements": "O Si Si O Si Si O O O O O O O O Si Si O Si O O Si O Si O O O O O O O O O Si Si Si Si O Si O O O O O O O O O Si Si Si O O Si O Si Si Si O O Si O Si O O O O O O O O Si O O O O Hf O Hf Hf O O Hf O O Hf O O O O O O O O O Hf O O O O Hf Hf O Hf Hf Hf O O Hf O Hf O O Hf Hf Hf O Hf O Hf Hf O Hf O O O O O O O O O O O O Hf O O Hf O O Hf Hf O O Zr Zr O O O O Zr O Zr O Zr O O O Ga O Zr Ga O O O O O", "tags": "00111101010010011110101010000111100000111001111110000100010111100000100121211221211121122222111212121221122221222221121211111112212111122221121211111111111111111111111", "positions_angstrom": [[3.792, 8.636, 7.783], [7.759, 6.128, 6.05], [9.826, 1.118, 9.581], [10.042, 0.16, 12.957], [0.001, 8.758, 9.064], [4.873, 9.741, 10.845], [2.529, 9.743, 5.854], [4.181, 4.824, 9.924], [0.84, 8.974, 7.657], [9.659, 7.384, 9.019], [9.82, 1.981, 8.185], [0.315, 0.647, 6.165], [0.789, 8.792, 10.477], [5.934, 2.507, 5.759], [5.158, 8.145, 8.524], [8.674, 0.758, 12.264], [8.46, 4.143, 12.032], [3.218, 1.014, 9.206], [6.07, 8.784, 17.277], [5.305, 6.587, 8.142], [2.198, 1.853, 14.403], [7.894, 6.068, 7.661], [5.275, 3.949, 10.751], [7.062, 10.428, 5.714], [6.177, 2.887, 9.965], [6.581, 5.103, 5.602], [7.075, 1.338, 7.912], [5.059, 8.904, 5.476], [7.426, 7.683, 5.641], [5.196, 8.319, 10.102], [4.808, 9.323, 12.39], [6.02, 0.305, 10.34], [7.905, 5.444, 11.296], [0.003, 4.905, 6.189], [1.467, 10.311, 6.938], [2.9, 5.617, 5.983], [6.392, 8.9, 7.781], [5.436, 4.038, 6.067], [4.673, 3.522, 12.171], [3.258, 5.852, 13.267], [8.714, 1.404, 10.76], [0.161, 3.307, 6.035], [8.515, 2.015, 5.863], [6.259, 5.204, 11.32], [3.523, 1.53, 15.303], [0.676, 1.296, 10.474], [2.955, 2.227, 10.264], [8.39, 3.545, 13.491], [6.066, 1.456, 9.182], [7.073, 1.446, 6.293], [10.377, 5.223, 7.788], [4.625, 1.343, 8.491], [3.629, 8.592, 6.147], [8.598, 5.123, 9.897], [6.535, 8.962, 6.142], [9.963, 1.967, 6.565], [4.356, 5.309, 8.406], [1.222, 3.635, 11.671], [9.2, 5.596, 5.468], [1.744, 2.153, 11.359], [3.45, 10.233, 10.2], [6.118, 9.769, 15.892], [9.555, 10.087, 9.129], [1.372, 5.433, 5.515], [4.016, 4.548, 5.396], [2.956, 5.472, 7.608], [5.168, 4.098, 7.682], [2.117, 0.875, 8.012], [0.952, 1.145, 15.249], [3.246, 7.139, 5.575], [9.157, 5.873, 8.64], [6.044, 3.154, 17.39], [4.535, 7.065, 23.166], [4.769, 0.563, 18.715], [1.037, 9.879, 23.121], [6.319, 9.736, 19.079], [7.725, 0.551, 18.659], [1.037, 3.259, 21.631], [4.537, 8.511, 21.644], [7.824, 3.288, 19.417], [6.289, 4.674, 21.149], [2.786, 4.994, 15.744], [0.442, 6.588, 12.192], [8.131, 6.89, 11.933], [4.536, 3.258, 21.633], [2.084, 8.687, 13.505], [4.766, 9.306, 15.16], [6.288, 9.924, 21.159], [1.036, 4.625, 23.106], [8.034, 9.879, 23.12], [8.039, 4.626, 23.106], [2.787, 4.673, 21.15], [0.66, 4.029, 16.751], [2.503, 6.073, 17.544], [9.592, 10.084, 18.931], [8.034, 1.821, 23.162], [0.866, 6.346, 19.463], [8.034, 7.066, 23.164], [1.335, 3.385, 19.458], [6.285, 5.921, 22.736], [9.902, 5.187, 15.932], [4.534, 1.819, 23.164], [1.037, 8.513, 21.646], [3.022, 9.95, 19.036], [1.036, 7.602, 17.863], [2.787, 2.144, 21.348], [9.787, 7.398, 21.354], [8.036, 8.512, 21.644], [9.785, 9.925, 21.164], [6.347, 4.775, 19.008], [6.285, 7.398, 21.353], [2.786, 9.925, 21.161], [9.786, 5.92, 22.736], [9.785, 0.678, 22.745], [2.786, 5.921, 22.736], [0.99, 9.066, 19.428], [1.116, 2.415, 17.759], [1.036, 1.821, 23.16], [7.981, 2.261, 17.622], [6.286, 0.674, 22.742], [4.568, 8.651, 19.53], [2.958, 4.737, 19.092], [3.114, 3.549, 17.314], [8.132, 8.767, 19.532], [6.091, 5.837, 17.132], [4.714, 4.344, 15.167], [10.256, 9.376, 17.135], [9.785, 2.146, 21.35], [4.54, 9.877, 23.118], [9.47, 8.374, 13.954], [4.537, 4.625, 23.106], [2.503, 1.008, 17.889], [2.841, 8.64, 17.562], [9.995, 1.534, 18.441], [4.381, 1.826, 17.073], [9.787, 4.673, 21.148], [6.284, 2.146, 21.349], [8.035, 3.26, 21.631], [2.787, 7.399, 21.354], [4.546, 3.535, 19.558], [5.128, 5.07, 13.34], [2.786, 0.676, 22.743], [4.569, 6.04, 19.11], [1.036, 7.065, 23.165], [1.242, 5.068, 13.016], [3.952, 8.09, 13.826], [9.897, 6.638, 17.274], [2.092, 3.503, 14.431], [8.807, 1.231, 16.08], [6.044, 0.803, 16.394], [7.547, 8.296, 13.27], [9.759, 4.156, 14.132], [0.47, 8.558, 12.435], [7.059, 4.243, 14.192], [4.549, 7.256, 17.452], [2.165, 1.459, 12.8], [7.689, 9.964, 12.257], [8.292, 4.099, 16.605], [9.627, 5.902, 19.61], [5.84, 6.999, 13.581], [9.801, 10.369, 15.209], [6.446, 4.426, 15.99], [3.853, 6.827, 15.622], [1.104, 5.923, 14.99], [7.903, 5.978, 19.36], [8.216, 1.938, 13.331], [7.473, 9.423, 15.096]]}, "run_times": ["melt and quench of 2 cells with the learned potential PET-MAD, 64 runs (167 atoms): 3,161 to 8,061 s each on 4 vCPUs (AMD EPYC).", "r²SCAN relaxation, 128 runs (167 atoms): 102 to 1,540 s each on 16 vCPUs (AMD EPYC, Intel Xeon).", "HSE06 single point, 4 runs (167 atoms): 429 to 644 s each on 16 vCPUs (AMD EPYC)."]}